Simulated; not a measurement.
{"formula": "Na2Os2O7", "space_group": "Imma", "property": "orbital make-up of the electronic states", "method": {"name": "r²SCAN, with Löwdin's projections of the states", "program": "our DFT code", "known_error": "In our tests on 61 crystals, our DFT code and VASP agreed within 0.05 eV on a centre and 1 point on a share nine times in ten, but another choice of orbitals often changes a share by 10 to 60% of itself, and typically moves a centre by 0.1 eV, or by 0.3 for an early metal's d and 0.7 for a metal's p."}, "notes": ["Our DFT code projects the states on free atoms' orbitals, made orthogonal by Löwdin's method, and our own script averages over energy, so counts and shares are approximate.", "A shell's centre is the mean energy of the middle 80% of its filled states, over all its element's atoms, and its marks are the means around their 10% and 90% points. Its count includes its share of the bonds, so a formally empty shell has one too.", "What a shell has below the lowest energy that is counted, as in the 2s bands of N, O and F, is left out, so its count can be short.", "Energies are from the Fermi level, and states are counted down to −12 eV. A shell may have gaps between its marks, so its centre is a mean and needn't be a level. Weight in a distant band can pull a mark far out, and the centre too.", "Densities of states are of both spins, and are converged to about 5%, except beside narrow peaks and in dips. Those at the Fermi level are averaged over about 0.1 eV, so beside a steep edge they take in its tail.", "The rest of the states lies in shells that aren't named, such as most elements' outer s, or in no orbital, as between the atoms. Most metals' empty p shells aren't projected on, so their neighbours' counts and shares take in part of that weight.", "These states are calculated without spin–orbit coupling, which would split Os 5d.", "The remaining notes are on the crystal's structure and ground state.", "Without a U, r²SCAN can turn an insulating oxide or halide with moments into a metal.", "The magnetic orders were compared without spin–orbit coupling, which is strong on Os, and can change which is lowest.", "r²SCAN can give a metal moments that are too large, or that the real one lacks, and can choose the wrong order."], "structure": {"cell": {"a": 7.237, "b": 10.001, "c": 7.422}, "sites": [["Na", "4a", 0, 0, 0], ["Na", "4c", 0.25, 0.25, 0.25], ["Os", "4b", 0, 0, 0.5], ["Os", "4d", 0.25, 0.25, 0.75], ["O", "4e", 0, 0.25, 0.8204], ["O", "8h", 0, 0.0801, 0.2859], ["O", "16j", 0.2059, 0.1177, 0.5711]], "relaxed_in": "r²SCAN", "starting_structure": "a calculated one from the Alexandria database"}, "values": {"filled_shells": {"Os 5d": {"electrons_per_atom": 5.1, "centre_eV": -5.48, "lower_mark_eV": -8.2, "upper_mark_eV": -0.6}, "O 2p": {"electrons_per_atom": 4.8, "centre_eV": -4.38, "lower_mark_eV": -7.6, "upper_mark_eV": -2.0}}, "states_at_the_fermi_level_per_eV_per_atom": 0.21, "mean_states_per_eV_per_atom_in_ranges_from_the_fermi_level": {"−1.5 to 0 eV": 0.24, "−0.3 to 0 eV": 0.19, "0 to 0.3 eV": 0.36, "0 to 1.5 eV": 0.48}, "shares_at_the_fermi_level_percent": {"Os 5d": 50, "O 2p": 47, "the rest": 3}, "states_at_the_fermi_level_per_eV_per_atom_of_its_element": {"Os 5d": 0.59, "O 2p": 0.16}}, "ground_state": {"method": "r²SCAN", "program": "our DFT code", "energy_above_hull_meV_per_atom": 0, "magnetic_order": "antiferromagnetic"}, "notes_on_the_results": {"notes": ["Within 1.5 eV of the Fermi level the density of states, per eV and atom and averaged over about 0.1 eV, is highest (1.08) at +0.85 eV. It stays above half of that from +0.68 to +1.03 eV. Unaveraged, it is under 0.002, as in a gap or a very light band, from about −1.83 to −1.43 eV."]}, "run_times": {"this_property": ["Our DFT code, r²SCAN single point with density of states (44 atoms, 100 k-points, 567-point k-mesh for the density of states, spin-polarised): 7.0 min on 16 vCPUs (Intel Xeon)."]}}